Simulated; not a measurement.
{"formula": "SbSBr", "space_group": "Pnma", "property": "Seebeck coefficient against doping and temperature", "of": {"carriers": "holes"}, "method": {"name": "Boltzmann equation at a constant relaxation time, on r²SCAN's bands with spin–orbit coupling and without rVV10", "program": "The DFT code and BoltzTraP2 26.3.1", "known_error": "In our only tests with gaps over 1 eV in r²SCAN, on three oxides and TiCoSb, whose gaps reach 2.2 eV, it fell short of all 14 measured coefficients, typically by a third. Our checks add no k-points between the lines that a note describes, so a value can occasionally be off by several times what they show, above all where many bands cross near an edge, as in a supercell."}, "notes": ["Each mass is that of one parabolic band with as many holes and the same conductivity or Seebeck coefficient.", "The values without an axis are for grains of all orientations side by side.", "While one sign of carrier conducts, the coefficient depends on how the relaxation time changes with energy, and not on its length. The second set of values has scattering in proportion to the density of states, which in doped crystals missed measurements by more, nearly always falling short, and sometimes had the wrong sign.", "Doping only moves the Fermi level in the static crystal's bands, which is crude at 10²¹ per cm³. Phonon drag and polarons are left out, and whether the crystal can be so doped or so heated isn't calculated.", "The remaining notes are on the crystal's structure and ground state.", "The gap in r²SCAN+rVV10 is typically 20 to 30% too narrow, by our tests."], "structure": {"cell": {"a": 8.332, "b": 3.948, "c": 9.774}, "sites": [["Sb", "4c", 0.1199, 0.25, 0.1331], ["S", "4c", 0.339, 0.25, 0.4531], ["Br", "4c", 0.0129, 0.25, 0.6762]], "relaxed_in": "r²SCAN+rVV10", "starting_structure": "a measured one from the Crystallography Open Database"}, "values": {"net_doping_per_cm3": [1e+18, 1e+19, 1e+20, 1e+21], "seebeck_coefficient_microvolt_per_K": {"300 K": [561, 365, 192, 95], "600 K": [713, 515, 323, 162], "900 K": [784, 586, 389, 206]}, "seebeck_coefficient_with_scattering_by_density_of_states_microvolt_per_K": {"300 K": [476, 280, 98, -8], "600 K": [601, 404, 211, 66], "900 K": [684, 486, 291, 126]}, "seebeck_coefficient_by_axis_microvolt_per_K": {"a": {"300 K": [571, 376, 202, 100], "600 K": [722, 524, 332, 167], "900 K": [788, 589, 393, 207]}, "b": {"300 K": [560, 364, 190, 99], "600 K": [719, 521, 330, 173], "900 K": [795, 597, 401, 219]}, "c": {"300 K": [556, 361, 187, 89], "600 K": [701, 503, 311, 147], "900 K": [768, 570, 374, 190]}}, "conductivity_over_relaxation_time_1e18_per_ohm_m_s": {"300 K": [0.024, 0.24, 2.1, 12], "600 K": [0.014, 0.14, 1.3, 10], "900 K": [0.01, 0.1, 1.0, 8.9]}, "conductivity_over_relaxation_time_by_axis_1e18_per_ohm_m_s": {"a": {"300 K": [0.016, 0.16, 1.5, 9.2], "600 K": [0.01, 0.1, 0.97, 7.8], "900 K": [0.0078, 0.078, 0.77, 6.9]}, "b": {"300 K": [0.027, 0.27, 2.4, 13], "600 K": [0.016, 0.16, 1.5, 12], "900 K": [0.012, 0.12, 1.2, 11]}, "c": {"300 K": [0.029, 0.29, 2.5, 14], "600 K": [0.015, 0.15, 1.5, 11], "900 K": [0.011, 0.11, 1.1, 9.1]}}, "undoped_seebeck_coefficient_microvolt_per_K": {"900 K": -648}, "undoped_seebeck_coefficient_with_scattering_by_density_of_states_microvolt_per_K": {"900 K": -894}, "undoped_seebeck_coefficient_by_axis_microvolt_per_K": {"a": {"900 K": null}, "b": {"900 K": -851}, "c": {"900 K": -423}}, "undoped_conductivity_over_relaxation_time_1e18_per_ohm_m_s": {"900 K": 0.00011}, "undoped_conductivity_over_relaxation_time_by_axis_1e18_per_ohm_m_s": {"a": {"900 K": 3.8e-05}, "b": {"900 K": 0.0002}, "c": {"900 K": 8e-05}}, "undoped_carriers_of_each_sign_per_cm3": {"900 K": 2300000000000000.0}, "fermi_level_below_the_valence_band_top_eV": {"300 K": [-0.1, -0.04, 0.03, 0.12], "600 K": [-0.29, -0.17, -0.05, 0.09], "900 K": [-0.51, -0.33, -0.15, 0.05]}, "conductivity_mass_in_electron_masses": {"300 K": [1.2, 1.2, 1.3, 2.4], "600 K": [2.1, 2.1, 2.2, 2.8], "900 K": [2.7, 2.7, 2.8, 3.2]}, "seebeck_mass_in_electron_masses": {"300 K": [1.7, 1.7, 1.9, 3.4], "600 K": [2.7, 2.7, 2.8, 3.4], "900 K": [3.2, 3.2, 3.2, 3.4]}, "highest_power_factor_over_relaxation_time_1e10_W_per_m_K2_s": {"300 K": 11, "600 K": 27, "900 K": 38}, "doping_at_that_power_factor_per_cm3": {"300 K": 1e+21, "600 K": 1e+21, "900 K": 1e+21}, "seebeck_coefficient_at_that_power_factor_microvolt_per_K": {"300 K": 95, "600 K": 162, "900 K": 206}, "with_a_coefficient_of_at_least_100_microvolt_per_K": {"highest_power_factor_over_relaxation_time_1e10_W_per_m_K2_s": {"300 K": 11}, "doping_at_that_power_factor_per_cm3": {"300 K": 8e+20}, "seebeck_coefficient_at_that_power_factor_microvolt_per_K": {"300 K": 101}}, "gap_of_these_bands_eV": 1.9}, "ground_state": {"method": "r²SCAN+rVV10", "program": "dft", "energy_above_hull_meV_per_atom": 0, "magnetic_order": "none"}, "notes_on_the_results": {"notes": ["The bands have a gap of 1.90 eV, against a gap of 1.99 eV without spin–orbit coupling.", "Within 0.3 eV of their top, the valence bands have maxima at a point near k = (0, 0.22, 0) (2 valleys), at the zone-boundary point k = (0.5, 0, 0) (one valley, 0.16 eV lower) and at the zone-boundary point k = (0, 0.5, 0.5) (one valley, shared by 2 bands, 0.18 eV lower). Here k is in the reciprocal axes of the conventional cell. Valleys with a barrier of under 15 meV between them count as one. Where two bands cross, the interpolation can make the crossing look like a valley.", "The sums count the calculated bands' states within 1.2 eV of the band edges, with BoltzTraP2's limit on the Fermi function's argument (fd._FD_XMAX) set to 60. For the second set, our script finds the mean squared velocity at each energy in bins of 0.005 meV, on up to eight randomly shifted k-meshes.", "BoltzTraP2 interpolated the bands from 765 k-points that symmetry leaves distinct, and misses further points near the edges by about 1 meV. The crystal's lattice planes lie up to 9.8 Å apart, so each k-point near a band edge was put on a line of 12 across the zone, at right angles to those planes. As a check, the sums were repeated with lines of half as many, and with a Fourier series that is smoother from one line to the next, each time with other random shifts. That changes the given tables of Seebeck coefficients and conductivities by 4% or less, with a coefficient's size taken as at least 86 μV/K and at most 500. Any that it changes by over 5%, or doesn't give, is null, as is an axis's coefficient wherever its conductivity is. So is any mass or power factor that rests on one, or itself changes by over 10%, or whose best doping isn't settled.", "The undoped values hang on the gap, and the coefficient above all on the assumption that electrons and holes have the same relaxation time. At 900 K they hold only for a perfect crystal, since a real one's defects can outnumber so few carriers. At 300 and 600 K so few carriers cross the gap that they aren't given.", "The highest power factor is sought among the dopings of 10¹⁷ to 10²¹ per cm³ that give the coefficient the carriers' own sign, and leave the Fermi level within 0.5 eV of the gap. At 300, 600 and 900 K it is still rising at one of those limits. At 300 K its coefficient is under 100 μV/K in size, so the carriers' own conduction of heat would leave a poor thermoelectric."]}, "run_times": {"this_property": ["r²SCAN single point, 2 runs (12 atoms): 10 s (36 k-points) and 26 s (126 k-points) on 4 vCPUs (Intel Xeon).", "r²SCAN single point with band energies (12 atoms, 36 k-points, bands at 69 k-points): 9 s on 16 vCPUs (Intel Xeon).", "r²SCAN single point with band energies, 2 runs (12 atoms, 36 k-points): 14 s (bands at 7 k-points) and 26 s (bands at 33 k-points) on 4 vCPUs (Intel Xeon).", "r²SCAN+SOC single point with band energies, 4 runs (12 atoms, 36 k-points): from 10 s (bands at 32 k-points) to 81 s (bands at 139 k-points) on 16 vCPUs, summing to 2.5 min.", "r²SCAN+SOC single point with band energies, 2 runs (12 atoms, 36 k-points, bands at 224 k-points): 58 s to 2.4 min each on 16 vCPUs (Intel Xeon).", "BoltzTraP2, band interpolation and Boltzmann transport, 3 runs (12 atoms, 14 bands): from 19 s (520 irreducible k-points) to 29 s (765 irreducible k-points) on 4 vCPUs (AMD EPYC), summing to 69 s.", "BoltzTraP2, band interpolation and search for valleys (12 atoms, 14 bands, 323 irreducible k-points): 12 s on 4 vCPUs (AMD EPYC).", "Together these used 1.8 vCPU-hours."]}}